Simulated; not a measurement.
{"formula": "Cs3GaBi2", "space_group": "Ibam", "property": "Bader charges", "method": {"name": "r²SCAN+rVV10, with Bader's analysis of the density", "program": "our DFT code", "known_error": "In our tests on over 100 crystals, our DFT code's and VASP's mean charges of an element differed by 0.01 e in the median, and by about 0.3 e at most, in perchlorates, where our DFT code's match a calculation with all the electrons."}, "notes": ["A Bader charge is not an oxidation state: in a salt it's usually smaller, and in an alloy it also counts how the atoms share the space.", "Our own script averages the atoms' charges, and gives any maximum of the density on a bond between two like atoms of a non-metal or metalloid to those atoms.", "The values leave out spin–orbit coupling.", "The remaining notes are on the crystal's structure and ground state.", "The ground state's two gaps alone don't show whether spin–orbit coupling has inverted the bands.", "Without spin–orbit coupling, the gap in r²SCAN+rVV10 of a compound of Pb, Bi or Po can be far wider than the real one, as it is in PbTe and Bi₂Te₃.", "With spin–orbit coupling a gap in r²SCAN+rVV10 is usually too narrow, unless the bands are inverted, so it needn't be nearer the real one than the gap without."], "structure": {"cell": {"a": 9.088, "b": 16.051, "c": 7.591}, "sites": [["Cs", "4a", 0, 0, 0.25], ["Cs", "8j", 0.2151, 0.3321, 0], ["Ga", "4b", 0.5, 0, 0.25], ["Bi", "8j", 0.1703, 0.5907, 0]], "relaxed_in": "r²SCAN+rVV10", "starting_structure": "a calculated one, made by putting other elements into a structure from the Materials Project or the Crystallography Open Database and relaxing it with the learned potential PET-OMat"}, "values": {"mean_charges_e": {"Cs": 0.66, "Ga": 0.16, "Bi": -1.08}, "mean_basin_volumes_Å3": {"Cs": 43.9, "Ga": 22.3, "Bi": 57.5}}, "ground_state": {"method": "r²SCAN+rVV10", "program": "our DFT code", "energy_above_hull_meV_per_atom": 38, "magnetic_order": "none"}, "notes_on_the_results": {"notes": ["The basins leave out 3% of the cell, where the density is under 0.001 electrons per bohr³."]}, "run_times": {"this_property": ["Our DFT code, r²SCAN+rVV10 single point with Bader charges (12 atoms, 75 k-points): 59 s on 4 vCPUs (Intel Xeon)."]}}